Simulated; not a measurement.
{"formula": "Fe3Si", "space_group": "Fm-3m", "property": "optical response and colour of a metal", "method": {"name": "r²SCAN", "program": "dft", "known_error": "In our tests on 21 metals, its reflectance near 633 nm missed the measured one by 4 percentage points in the median, but by 19 to 28 in copper, TiN and AuAl₂, and in an earlier test by 38 in VN."}, "notes": ["The spectrum is that of independent particles, without local fields or spin–orbit coupling. The free electrons' damping isn't calculated, but taken as 0.1 eV. The transitions between bands are smeared by 0.1 eV, and their lifetimes, which would smooth peaks and dips, are left out.", "A reflectance is a flat surface's at normal incidence, and the colour is that of its mirror reflection in daylight. They and ε are means over polarisations. The film is free-standing and has that mean ε, and the sunlight is AM1.5G. The sphere is far smaller than the wavelength, and a value for a range is a mean over photon energy.", "These are the figures of the magnetic order that is given, and can change much with that order. The plasma energy and colour can be far off if the moments are false.", "The lowest plasmon is taken as the first energy at which ε₁ rises through zero with an ε₂ under 2, or under 5 if that zero is sharp. The strongest peak of energy loss can lie far higher. Over 8 eV ε₁ often grazes zero, so the plasmon can be many eV wide, and another zero could have counted. Its energy hasn't been tested against measurement.", "The remaining notes are on the crystal's structure and ground state.", "A real form can lie above another if it is made at high pressure or temperature. DFT can also misrank two forms, as r²SCAN puts rutile above anatase, and hcp Co above bcc.", "r²SCAN puts the magnetic metals Cr, Fe and Co too low in energy beside many of their compounds, so one that has been made can seem unstable, most of all where that element is among its competing phases.", "r²SCAN can give a metal moments that are too large, or that the real one lacks, and can choose the wrong order."], "values": {"unscreened_plasma_energy_of_free_electrons_eV": 6.29, "lowest_plasmon_eV": 21.48, "interband_onset_eV": null, "reflectance_percent": {"450 nm": 55, "550 nm": 63, "633 nm": 63, "650 nm": 60}, "permittivity_at_633_nm": {"ε1": 6.9, "ε2": 43}, "interband_ε2": {"0.5 eV": 15, "0.75 eV": 6.1, "1 eV": 7.8, "1.25 eV": 11, "1.5 eV": 17, "2 eV": 42, "3 eV": 13, "5 eV": 5.5}, "colour_CIELAB": {"L*": 84, "a*": -3, "b*": 7, "C*": 8}, "sunlight_absorbed_by_an_opaque_piece_percent": 40, "daylight_through_a_10_nm_film_percent": 15, "absorption_of_a_small_sphere_in_water_um2_per_um3": {"400 to 700 nm": 14, "700 to 1350 nm": 6.9}, "mean_interband_ε2_from_800_to_2500_nm": 10}, "structure": {"cell": {"a": 5.621}, "sites": [["Fe", "4a", 0, 0, 0], ["Fe", "8c", 0.25, 0.25, 0.25], ["Si", "4b", 0.5, 0.5, 0.5]], "relaxed_in": "r²SCAN", "starting_structure": "a calculated one from the Open Quantum Materials Database"}, "ground_state": {"method": "r²SCAN", "program": "dft", "energy_above_hull_meV_per_atom": 15, "magnetic_order": "ferromagnetic"}, "notes_on_the_results": {"notes": ["The mean ε₁ first rises through zero at 1.23 eV, but with an ε₂ of 13 that is too damped to count as a plasmon. The lowest zero that is sharp, or has little loss, is the plasmon at 21.48 eV.", "Up to 8 eV, the mean ε₂ of the transitions between bands has local peaks of 42 at 2.0 eV and 8.5 at 6.8 eV. It is already over 1 at 0.3 eV, the lowest energy that is looked at, so no onset is given. A clear window, in which it stays under 1 just above the plasmon, is looked for only where the plasmon lies under 5 eV.", "Between 0.5 and 5 eV, a small sphere of it in water absorbs with its most prominent peak at 4.84 eV, where its cross-section for each volume is 74 μm² per μm³ and ε is −0.98 + 5.9i. The sphere's plasmon needs ε₁ near −3.5 and a small ε₂.", "The remaining notes are on the crystal's structure and ground state.", "The crystal's relaxation began in space group I4/mmm with 4 atoms in the primitive cell, and ended within 0.03 Å of the higher symmetry of space group Fm-3m.", "The crystal lies 15 meV per atom above another structure of this formula, one from our own calculations in space group Pm-3n."]}, "run_times": {"this_property": ["r²SCAN single point with independent-particle optics (4 atoms, 17×17×17 k-mesh, 31 empty bands, k·p interpolation between the k-points, spin-polarised): 33 min on 4 vCPUs (Intel Xeon)."]}}